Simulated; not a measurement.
{"formula": "C4H6N4O4", "space_group": "P-1", "property": "band gap", "method": {"name": "HSE06, without phonons or spin–orbit coupling, but for the values that name the coupling", "program": "dft", "known_error": "In our tests on crystals of molecules or rare-gas atoms, HSE06's gap was 2 to 4.6 eV narrower than our G₀W₀'s and 3.8 narrower than one measured band gap, though 0.3 above one edge of absorption."}, "notes": ["HSE06's band edges were sought on its k-mesh, at points where the ground state's bands lie at or near their edges, and where its own levels pointed to a narrower gap. So a place that symmetry doesn't fix is usually taken from those bands, and is only rough.", "Coordinates of k are in the reciprocal axes of the conventional cell."], "structure": {"cell": {"a": 6.184, "b": 6.67, "c": 9.141, "alpha": 72.89, "beta": 72.64, "gamma": 71.87}, "sites": [["C", "2i", 0.2301, 0.1251, 0.0637], ["C", "2i", 0.2352, 0.013, 0.2136], ["C", "2i", 0.2514, 0.1227, 0.3193], ["C", "2i", 0.2545, 0.4497, 0.1133], ["H", "2i", 0.2182, 0.0531, 0.9756], ["H", "2i", 0.2272, 0.8462, 0.2504], ["H", "2i", 0.2468, 0.4161, 0.9005], ["H", "2i", 0.2504, 0.8747, 0.5097], ["H", "2i", 0.2578, 0.1195, 0.5422], ["H", "2i", 0.2708, 0.4159, 0.341], ["O", "2i", 0.2447, 0.568, 0.4829], ["O", "2i", 0.2615, 0.5919, 0.7097], ["O", "2i", 0.2581, 0.2838, 0.6769], ["O", "2i", 0.2581, 0.6401, 0.0709], ["N", "2i", 0.2397, 0.3344, 0.016], ["N", "2i", 0.2555, 0.4791, 0.6234], ["N", "2i", 0.2546, 0.0326, 0.4679], ["N", "2i", 0.2627, 0.3327, 0.2647]], "relaxed_in": "r²SCAN+rVV10", "starting_structure": "a measured one from the Crystallography Open Database"}, "values": {"band_gap_eV": 4.15, "gap_type": "indirect, but nearly direct", "valence_top_at": "zone-boundary point k = (0.5, 0.5, 0)", "conduction_bottom_at": "near k = (0.34, 0.27, −0.21)", "least_direct_gap_eV": 4.18, "least_direct_gap_at": "zone-boundary point k = (0.5, 0.5, 0)", "band_gap_with_spin_orbit_eV": 4.15}, "ground_state": {"method": "r²SCAN+rVV10", "program": "dft", "energy_above_hull_meV_per_atom": 304, "band_gap_eV": 3.33, "magnetic_order": "none"}, "notes_on_the_results": {"notes": ["At their nearest, the two edges' k-points lie 0.25 Å⁻¹ apart.", "Spin–orbit coupling doesn't change the gap in r²SCAN on this structure, and so is taken not to change HSE06's.", "The remaining notes are on the crystal's structure and ground state.", "Its volume ends 7% smaller than in the measured structure from which it began. The calculation leaves out thermal and zero-point expansion.", "Another structure of this formula, in space group R-3, made of separate C₂HO₄ and C₂H₅N₄ groups, lies 167 meV per atom below the crystal."]}, "run_times": {"this_property": ["HSE06 single point with band energies (36 atoms, 18 k-points, bands at 7 k-points): 21 s on 16 vCPUs (Intel Xeon).", "r²SCAN single point, 2 runs (36 atoms): 13 s (32 k-points) and 15 s (120 k-points) on 16 vCPUs (Intel Xeon).", "r²SCAN single point with band energies, 3 runs (36 atoms, 32 k-points): from 7 s (bands at 52 k-points) to 15 s (bands at 45 k-points) on 16 vCPUs, summing to 35 s.", "r²SCAN+SOC single point with band energies (36 atoms, 32 k-points, with a search for the band edges over many further k-points): 12 s on 16 vCPUs (AMD EPYC).", "Together these used 26 vCPU-minutes.", "Of these, the runs added for a study of the band edges with spin–orbit coupling (methods run: r²SCAN, r²SCAN+SOC) used 20 vCPU-minutes.", "A calculation may also rest on runs that weren't added for it."]}}